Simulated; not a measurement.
{"case": "O as an interstitial at the interface of C54-TiSi₂(311) on Si(111)", "method": "The results below are calculated by density functional theory, and not measured. Each follows the name of its functional. The learned potential PET-MAD relaxed 345 starting structures. From its lowest, the roomiest holes and displacements of the best, r²SCAN in our DFT code (PAW, 500 eV, Gaussian smearing of 0.1 eV) relaxed 40 to 0.02 eV/Å on a shifted 3×2 k-mesh, and gave the listed sites' values on 6×4. The slab has a dipole correction. Its two ends are held, at the distance that PET-MAD's relaxation or else the clean cell gave, unless r²SCAN's stress across it was over 0.3 GPa and so reset that. HSE06, also in our DFT code, ran on the whole cell at r²SCAN's structures. Its value is its difference from r²SCAN on 4×3, added to r²SCAN's. Taking that on 3×2 instead moves the energies and shifts that are given by up to 0.02 eV. For 4 of HSE06's sites our DFT code warned that a state with a gap or unpaired electrons might lie lower, which wasn't pursued. Band edges are the bulk crystal's in the same functional, placed in the cell by the potential at its atoms. For the lower density, only each region's lowest site, and any undistorted rival of a distorted one, were relaxed again by r²SCAN in a wider cell, with spin where they had it and values on 2×3. The meshes leave a change of under about 0.03 eV between the densities unresolved. A site has spin only where a moment is given. Nothing has spin–orbit coupling.", "check_against_measurements": "This method failed its check against measurements: r²SCAN missed 14 segregation and partition energies at silicides and germanides by 0.46 eV (root mean square), against 0.28 eV for guessing zero, though nearly all of those rest on one study each and about half weren't at equilibrium. Its shifts at the lowest site missed 22 measured changes in the effective barrier, mostly at unknown densities of dopant, by 0.26 eV, against 0.29 eV for guessing no change, and had the right sign for only 11 of the 15 that were 0.1 eV or more. No measurement tested the segregation energy from the semiconductor's interior, which site is lowest, the barriers themselves, or any value in HSE06 or at the lower density.", "numerical_checks": "In 24 cases at contacts, r²SCAN single points in VASP came within 0.08 eV of our DFT code's for one segregation energy each and any shift, and a finer k-mesh moved those by up to 0.04 eV. A longer search found no lower site for that energy but for a form of Se in Si that only a dense sheet can take. A slab thinner by a fifth moved four dopants' energies at one contact by up to 0.07 eV from the semiconductor's interior and 0.13 eV from the metal's.", "limits": "This is one ordered interface at 0 K, with one dopant atom in each cell. It has no steps, dislocations, vacancies, clusters or second phases, which can dominate a real sample, and nothing tests whether so much of the dopant would dissolve.", "interface": "Calculated figures here are r²SCAN's, unless another method is named. C54-TiSi₂ (space group Fddd, with a = 8.23, b = 4.78 and c = 8.52 Å before straining) is laid with its (311) face on Si(111), and its [−1 2 1] direction along the semiconductor's [1 0 −1]. The semiconductor has r²SCAN's own lattice, and the contact is strained to fit it, by +1.2% along that direction and +4.1% across it, with a shear strain of 0.7%. That leaves it under a mean tension of 6.1 GPa, which a relaxed film lacks. That stress lowers a dopant's energy inside the contact by about 0.19 eV for each 5 Å³ that it adds, and does the opposite for one that shrinks the crystal. This orientation was picked because it fits a small cell, and needn't be the one in which a real film grows. The Si ends in a plane of 6 Si. The next plane has 8 Si and 4 Ti, and the one over it 8 Si and 4 Ti. The bonds from the semiconductor to the contact, up to 1.2 times the sum of the covalent radii, are 10 Si–Ti of 2.58 to 3.19 Å and 5 Si–Si of 2.35 to 2.54 Å. The slab has 29 Å of the semiconductor under 14 Å of the contact. The contact's far face is held on the strained crystal's sites, and is bare. Hydrogen closes every bond of the semiconductor's far face. The learned potential PET-MAD searched over where each crystal ends and how the two lie, with single atoms of Ti and Si added or removed, and r²SCAN relaxed 10 of its lowest structures. The lowest of those was taken. Short anneals with that potential then found no lower arrangement of the same atoms. The search may have missed a lower structure, and kept only abrupt ones, so any mixing or further reaction of the two crystals is left out. The structure wasn't compared with a measured one.", "definitions": "The segregation energy is that of the cell with O on the lowest site found at the interface, less that with it on the lowest found in one side's interior, both as an interstitial. It is negative where the dopant prefers the interface, which reaches from about 3.1 Å under the boundary to 4.5 Å over it. The boundary is the height at which Si, below, meets C54-TiSi₂. The energies in sites count from that lowest site at the interface. Every cell is neutral and has one dopant, so in an interior too the dopants form a sheet. Its carriers can pass to the other side, 1 to 2 nm away, so that reference isn't a bulk crystal's at a set Fermi level. The shift is the doped cell's barrier for electrons less the clean cell's, from the electrostatic potential at the deep atoms of each side, so that it includes any band bending in the first 1 to 2 nm. The barrier for holes changes by as much the other way. A barrier lies between the Fermi level and a band edge of bulk Si, and is negative where the Fermi level is in that band. O was also tried in place of Si or Ti, with DFT only where the potential put that near the lowest. Sites that replace different atoms are compared at the chemical potentials that the crystals Si and TiSi₂ set.", "warnings": ["In r²SCAN the fit leaves C54-TiSi₂ under a mean tension of 6.1 GPa, which can move a misfitting dopant's energy there by tenths of an eV from a relaxed film's."], "dopant_density_in_1e14_per_cm2": 1.3, "segregation_energy_eV": {"from the interior of Si": {"r2SCAN": -0.64, "HSE06": -0.66}, "from the interior of C54-TiSi₂": {"r2SCAN": -1.8, "HSE06": -1.93}}, "electron_barrier_shift_eV": {"r2SCAN": -0.06, "HSE06": -0.09}, "lowest_site_at_the_interface": {"relaxed_in": "r2SCAN", "place": "the interface", "sort": "as an interstitial", "height_over_the_boundary_A": -1.1, "neighbours": "2 Si at 1.69 to 1.70 Å and 1 Ti at 2.08 Å"}, "partition_energy_eV": {"inside C54-TiSi₂ less inside Si": {"r2SCAN": 1.16, "HSE06": 1.27}}, "barriers_eV": {"r2SCAN": {"clean": {"for electrons": 0.29, "for holes": 0.49}, "doped": {"for electrons": 0.23, "for holes": 0.55}}, "HSE06": {"clean": {"for electrons": 0.42, "for holes": 0.73}, "doped": {"for electrons": 0.33, "for holes": 0.82}}}, "at_a_lower_density_in_r2SCAN": {"dopant_density_in_1e14_per_cm2": 0.43, "segregation_energy_eV": {"from the interior of Si": -0.74, "from the interior of C54-TiSi₂": -1.83}, "electron_barrier_shift_eV": -0.02, "neighbours_at_the_interface": "2 Si at 1.70 Å and 1 Ti at 2.09 Å"}, "sites": [{"relaxed_in": "r2SCAN", "place": "the interior of Si", "sort": "as an interstitial", "height_over_the_boundary_A": -12.5, "neighbours": "2 Si at 1.61 Å", "counts_as_the_interface": false, "energy_eV": {"r2SCAN": 0.64, "HSE06": 0.66}}, {"relaxed_in": "r2SCAN", "place": "the interface", "sort": "as an interstitial", "height_over_the_boundary_A": -2.9, "neighbours": "2 Si at 1.64 to 1.65 Å", "counts_as_the_interface": true, "energy_eV": {"r2SCAN": 0.18}, "electron_barrier_shift_eV": {"r2SCAN": -0.01}}, {"relaxed_in": "r2SCAN", "place": "the interface", "sort": "as an interstitial", "height_over_the_boundary_A": -1.1, "neighbours": "2 Si at 1.69 to 1.70 Å and 1 Ti at 2.08 Å", "counts_as_the_interface": true, "energy_eV": {"r2SCAN": 0.0, "HSE06": 0.0}, "electron_barrier_shift_eV": {"r2SCAN": -0.06, "HSE06": -0.09}}, {"relaxed_in": "r2SCAN", "place": "the interface", "sort": "as an interstitial", "height_over_the_boundary_A": -1.0, "neighbours": "2 Si at 1.68 to 1.72 Å and 1 Ti at 2.20 Å", "counts_as_the_interface": true, "energy_eV": {"r2SCAN": 0.1, "HSE06": 0.2}, "electron_barrier_shift_eV": {"r2SCAN": 0.0, "HSE06": 0.0}}, {"relaxed_in": "r2SCAN", "place": "the interface", "sort": "as an interstitial", "height_over_the_boundary_A": 0.2, "neighbours": "2 Si at 1.74 to 1.79 Å and 2 Ti at 2.05 to 2.28 Å", "counts_as_the_interface": true, "energy_eV": {"r2SCAN": 0.31}, "electron_barrier_shift_eV": {"r2SCAN": -0.06}}, {"relaxed_in": "r2SCAN", "place": "the interior of C54-TiSi₂", "sort": "as an interstitial", "height_over_the_boundary_A": 7.2, "neighbours": "2 Si at 1.76 Å and 3 Ti at 2.01 to 2.48 Å", "counts_as_the_interface": false, "energy_eV": {"r2SCAN": 1.93}}, {"relaxed_in": "r2SCAN", "place": "the interior of C54-TiSi₂", "sort": "as an interstitial", "height_over_the_boundary_A": 10.4, "neighbours": "2 Si at 1.78 Å and 3 Ti at 1.99 to 2.51 Å", "counts_as_the_interface": false, "energy_eV": {"r2SCAN": 1.8, "HSE06": 1.93}}], "change_in_an_electrons_potential_energy": {"about": "In r²SCAN, with the dopant on that lowest site: the median over the other atoms in slices of 4 Å, against the deep atoms of Si.", "height_over_the_boundary_A": [-30, -27, -23, -18, -14, -10, -6, -1, 2, 6, 9, 14], "eV": [0.0, 0.0, 0.0, 0.0, 0.0, 0.0, -0.01, 0.04, 0.07, 0.06, 0.06, 0.06]}, "structures": {"about": "Cartesian positions in Å, both relaxed in r²SCAN. The doped one has the lowest site at the interface, and began from PET-MAD's relaxed structure. Atoms count from 1.", "cell": [[-7.6993, 0.0, 0.0], [1.9248, -10.0016, 0.0], [0.0, 0.0, 59.6042]], "boundary_z": 38.16, "held_atoms": [1, 2, 8, 9, 15, 16, 22, 23, 29, 30, 36, 37, 43, 44, 45, 46, 47, 48, 181, 182, 183, 184, 185, 186, 205, 206, 207, 208, 209, 210], "clean": ["Si -0.005 -6.665 7.995", "Si -5.780 -5.554 8.754", "Si -5.777 -5.553 11.109", "Si -3.852 -4.442 11.896", "Si -3.850 -4.442 14.253", "Si -1.925 -3.331 15.039", "Si -1.923 -3.331 17.396", "Si -1.930 -3.331 7.995", "Si -0.005 -2.219 8.755", "Si -0.002 -2.219 11.110", "Si -5.777 -1.108 11.897", "Si -5.774 -1.108 14.254", "Si -1.925 -9.999 15.041", "Si -1.922 -9.998 17.399", "Si -3.855 -6.665 7.995", "Si -1.930 -5.553 8.755", "Si -1.927 -5.553 11.110", "Si -0.002 -4.443 11.897", "Si 0.000 -4.442 14.254", "Si -5.774 -3.331 15.040", "Si -5.772 -3.331 17.397", "Si -5.780 -3.331 7.995", "Si -3.855 -2.220 8.755", "Si -3.852 -2.219 11.110", "Si -1.927 -1.108 11.897", "Si -1.925 -1.108 14.254", "Si 1.925 -9.999 15.040", "Si 1.927 -9.998 17.398", "Si 1.920 -9.999 7.996", "Si -3.855 -8.887 8.755", "Si -3.852 -8.887 11.110", "Si -1.927 -7.776 11.897", "Si -1.925 -7.776 14.254", "Si 0.000 -6.665 15.041", "Si 0.003 -6.665 17.399", "Si -1.930 -9.999 7.996", "Si -0.005 -8.887 8.755", "Si -0.002 -8.887 11.110", "Si -5.777 -7.776 11.897", "Si -5.775 -7.776 14.254", "Si -3.849 -6.665 15.040", "Si -3.847 -6.664 17.398", "H -0.006 -6.665 6.500", "H -1.930 -3.330 6.500", "H -3.855 -6.665 6.500", "H -5.780 -3.330 6.500", "H 1.920 -9.999 6.501", "H -1.930 -9.998 6.501", "Si 0.002 -2.221 18.182", "Si 0.005 -2.221 20.539", "Si -5.770 -1.110 21.323", "Si -5.767 -1.110 23.679", "Si -1.918 -10.000 24.461", "Si -3.841 0.002 26.814", "Si 0.009 -8.898 27.601", "Si 0.013 -8.905 29.954", "Si -5.770 -7.782 30.723", "Si 0.003 -8.887 18.186", "Si 0.005 -8.887 20.544", "Si -5.769 -7.776 21.330", "Si -5.766 -7.776 23.689", "Si -3.843 -6.662 24.479", "Si -3.843 -6.660 26.840", "Si -1.912 -5.556 27.627", "Si -1.909 -5.555 29.989", "Si 0.002 -4.428 30.797", "Si -3.847 -2.221 18.183", "Si -3.844 -2.221 20.540", "Si -1.919 -1.110 21.326", "Si -1.917 -1.111 23.683", "Si 0.009 0.000 24.467", "Si -7.688 -0.001 26.822", "Si -3.839 -8.890 27.604", "Si -3.837 -8.890 29.958", "Si -1.905 -7.797 30.741", "Si -3.847 -8.887 18.184", "Si -3.845 -8.887 20.542", "Si -1.921 -7.775 21.329", "Si -1.920 -7.774 23.686", "Si 0.007 -6.666 24.473", "Si 0.008 -6.667 26.831", "Si -5.773 -5.549 27.622", "Si -5.778 -5.544 29.981", "Si -3.842 -4.434 30.739", "Si -5.771 -5.554 18.186", "Si -5.769 -5.553 20.544", "Si -3.844 -4.442 21.332", "Si -3.841 -4.440 23.691", "Si -1.914 -3.332 24.478", "Si -1.910 -3.331 26.839", "Si 0.013 -2.216 27.630", "Si 0.019 -2.213 29.995", "Si -5.746 -1.100 30.770", "Si -1.922 -5.553 18.185", "Si -1.920 -5.552 20.543", "Si 0.005 -4.442 21.329", "Si 0.008 -4.442 23.688", "Si -5.767 -3.329 24.475", "Si -5.765 -3.327 26.835", "Si -3.836 -2.214 27.612", "Si -3.829 -2.212 29.968", "Si -1.910 -1.112 30.788", "Si -5.774 -7.790 33.065", "Si -3.840 -6.678 33.782", "Si -3.822 -6.613 36.098", "Si -1.895 -5.645 37.032", "Si -0.009 -4.413 33.170", "Si -5.750 -3.319 33.932", "Si -5.720 -3.273 36.301", "Si -3.899 -2.225 37.466", "Si -1.898 -7.793 33.095", "Si 0.013 -6.664 33.854", "Si 0.045 -6.677 36.198", "Si -5.753 -5.545 36.970", "Si -3.858 -4.438 33.085", "Si -1.975 -3.354 33.979", "Si -1.959 -3.311 36.371", "Si 0.027 -2.187 37.013", "Si -5.744 -1.105 33.135", "Si -3.814 -0.003 33.952", "Si -3.743 -0.004 36.336", "Si 0.174 -8.879 37.071", "Si -1.901 -1.131 33.165", "Si -5.744 -9.991 33.901", "Si -5.620 -9.974 36.257", "Si -3.748 -8.755 37.034", "Ti -0.585 -0.309 39.518", "Ti -2.727 -4.400 39.128", "Si -2.671 -1.862 39.653", "Si -5.151 -3.692 39.618", "Si -0.505 -2.902 39.192", "Si -5.870 -1.144 39.292", "Ti -2.636 -8.344 41.699", "Ti -6.647 -2.582 41.297", "Si -4.844 -9.995 41.819", "Si -1.324 -1.669 41.788", "Si -4.409 -0.908 41.263", "Si -0.223 -9.242 41.332", "Ti 1.183 -6.410 44.045", "Ti -2.875 -0.623 43.548", "Si -1.046 -8.055 44.082", "Si -3.338 -9.756 44.017", "Si 1.277 -8.969 43.523", "Si -4.125 -7.315 43.566", "Ti 0.369 -5.284 39.558", "Ti -1.804 -9.588 38.938", "Si -1.866 -6.865 39.484", "Si -4.200 -8.688 39.406", "Si 0.282 -7.881 39.244", "Si -4.886 -6.035 39.141", "Ti -3.541 -3.333 41.757", "Ti -5.676 -7.571 41.178", "Si -5.774 -5.000 41.865", "Si -0.390 -6.683 41.729", "Si -3.433 -5.894 41.279", "Si -1.154 -4.240 41.383", "Ti 0.225 -1.395 44.049", "Ti -1.895 -5.629 43.549", "Si -2.006 -3.050 44.100", "Si -4.299 -4.763 44.017", "Si 0.313 -3.971 43.532", "Si -5.082 -2.299 43.587", "Ti -2.744 -4.474 46.310", "Ti -4.871 -8.693 45.804", "Si -4.969 -6.126 46.361", "Si 0.439 -7.808 46.278", "Si -2.665 -7.044 45.759", "Si -0.352 -5.357 45.844", "Ti -6.671 -2.546 48.572", "Ti -1.094 -6.762 48.063", "Si -1.200 -4.192 48.609", "Si -3.480 -5.863 48.547", "Si -6.568 -5.115 48.041", "Si -4.277 -3.416 48.095", "Ti -2.899 -0.589 50.856", "Ti -5.016 -4.821 50.359", "Si -5.063 -2.253 50.893", "Si 0.284 -3.974 50.809", "Si -2.791 -3.169 50.309", "Si -0.483 -1.494 50.405", "Ti -4.902 -8.685 53.062", "Ti -1.255 -2.908 52.556", "Si -1.350 -0.335 53.104", "Si -3.643 -2.025 53.033", "Si -6.732 -1.256 52.513", "Si -2.514 -9.568 52.584", "Ti -1.781 -9.472 46.307", "Ti -5.828 -3.692 45.814", "Si -5.926 -1.121 46.362", "Si -0.515 -2.813 46.288", "Si -3.613 -2.041 45.768", "Si -1.316 -0.356 45.839", "Ti -5.710 -7.545 48.574", "Ti -2.056 -1.761 48.064", "Si -0.240 -9.191 48.608", "Si -4.445 -0.860 48.547", "Si -7.531 -0.113 48.039", "Si -3.319 -8.417 48.092", "Ti -1.937 -5.592 50.855", "Ti -4.053 -9.821 50.362", "Si -4.098 -7.254 50.894", "Si 1.243 -8.979 50.807", "Si -1.828 -8.170 50.308", "Si 0.481 -6.492 50.409", "Ti -5.864 -3.684 53.062", "Ti -0.293 -7.909 52.556", "Si -0.388 -5.336 53.104", "Si -2.681 -7.026 53.033", "Si -5.769 -6.257 52.513", "Si -3.476 -4.567 52.584"], "doped": ["Si -0.005 -6.665 7.953", "Si -5.780 -5.554 8.712", "Si -5.774 -5.553 11.067", "Si -3.849 -4.442 11.854", "Si -3.845 -4.442 14.210", "Si -1.919 -3.331 14.996", "Si -1.915 -3.331 17.353", "Si -1.930 -3.331 7.953", "Si -0.005 -2.219 8.713", "Si 0.000 -2.219 11.068", "Si -5.773 -1.108 11.855", "Si -5.769 -1.108 14.212", "Si -1.919 -9.998 14.998", "Si -1.914 -9.998 17.356", "Si -3.855 -6.665 7.953", "Si -1.930 -5.553 8.712", "Si -1.925 -5.553 11.067", "Si 0.001 -4.442 11.854", "Si 0.005 -4.442 14.211", "Si -5.769 -3.331 14.997", "Si -5.764 -3.331 17.354", "Si -5.780 -3.331 7.953", "Si -3.855 -2.220 8.713", "Si -3.849 -2.219 11.068", "Si -1.924 -1.108 11.854", "Si -1.920 -1.108 14.211", "Si 1.930 -9.998 14.997", "Si 1.935 -9.998 17.355", "Si 1.920 -9.999 7.953", "Si -3.855 -8.887 8.713", "Si -3.849 -8.887 11.068", "Si -1.924 -7.776 11.854", "Si -1.919 -7.775 14.211", "Si 0.006 -6.665 14.998", "Si 0.010 -6.664 17.356", "Si -1.930 -9.999 7.954", "Si -0.005 -8.887 8.713", "Si 0.000 -8.887 11.068", "Si -5.774 -7.776 11.855", "Si -5.769 -7.775 14.211", "Si -3.844 -6.665 14.997", "Si -3.839 -6.664 17.355", "H -0.006 -6.665 6.458", "H -1.930 -3.330 6.458", "H -3.855 -6.665 6.458", "H -5.780 -3.330 6.458", "H 1.920 -9.999 6.458", "H -1.930 -9.998 6.459", "Si 0.010 -2.220 18.138", "Si 0.015 -2.220 20.495", "Si -5.760 -1.109 21.279", "Si -5.756 -1.110 23.634", "Si -1.907 -9.999 24.416", "Si -3.829 0.002 26.769", "Si 0.021 -8.895 27.550", "Si 0.021 -8.900 29.900", "Si -5.763 -7.782 30.671", "Si 0.011 -8.887 18.142", "Si 0.015 -8.886 20.501", "Si -5.758 -7.775 21.287", "Si -5.753 -7.775 23.646", "Si -3.829 -6.662 24.436", "Si -3.824 -6.659 26.796", "Si -1.894 -5.551 27.584", "Si -1.888 -5.547 29.946", "Si 0.031 -4.429 30.758", "Si -3.839 -2.220 18.139", "Si -3.834 -2.220 20.496", "Si -1.909 -1.109 21.282", "Si -1.905 -1.109 23.639", "Si 0.021 0.000 24.423", "Si -7.674 -0.001 26.779", "Si -3.825 -8.889 27.562", "Si -3.824 -8.888 29.916", "Si -1.892 -7.787 30.691", "Si -3.839 -8.887 18.141", "Si -3.835 -8.886 20.498", "Si -1.910 -7.774 21.285", "Si -1.906 -7.773 23.642", "Si 0.020 -6.663 24.429", "Si 0.024 -6.664 26.786", "Si -5.754 -5.547 27.576", "Si -5.754 -5.543 29.935", "Si -3.821 -4.432 30.706", "Si -5.763 -5.553 18.142", "Si -5.758 -5.553 20.500", "Si -3.833 -4.441 21.287", "Si -3.828 -4.440 23.647", "Si -1.901 -3.330 24.433", "Si -1.895 -3.329 26.793", "Si 0.028 -2.217 27.587", "Si 0.036 -2.213 29.952", "Si -5.729 -1.100 30.728", "Si -1.914 -5.553 18.141", "Si -1.910 -5.552 20.499", "Si 0.016 -4.442 21.284", "Si 0.021 -4.441 23.642", "Si -5.755 -3.329 24.429", "Si -5.750 -3.327 26.788", "Si -3.822 -2.215 27.566", "Si -3.816 -2.214 29.921", "Si -1.898 -1.107 30.728", "Si -5.769 -7.787 33.011", "Si -3.834 -6.681 33.728", "Si -3.993 -6.739 36.030", "Si -2.034 -6.147 37.099", "Si 0.042 -4.416 33.133", "Si -5.709 -3.311 33.914", "Si -5.654 -3.264 36.290", "Si -3.881 -2.027 37.372", "Si -1.884 -7.785 33.044", "Si 0.024 -6.665 33.832", "Si 0.056 -6.732 36.185", "Si -5.781 -5.530 36.983", "Si -3.822 -4.429 33.056", "Si -1.916 -3.336 33.910", "Si -1.993 -3.011 36.258", "Si 0.088 -2.205 37.021", "Si -5.724 -1.103 33.093", "Si -3.797 0.012 33.896", "Si -3.783 0.116 36.268", "Si 0.195 -8.915 37.063", "Si -1.883 -1.116 33.097", "Si -5.728 -9.992 33.846", "Si -5.647 -10.043 36.201", "Si -3.845 -8.815 37.007", "Ti -0.611 -0.298 39.534", "Ti -2.719 -4.441 39.129", "Si -2.693 -1.887 39.595", "Si -5.132 -3.698 39.653", "Si -0.498 -2.902 39.213", "Si -5.898 -1.165 39.273", "Ti -2.648 -8.339 41.669", "Ti -6.656 -2.579 41.304", "Si -4.851 -9.990 41.823", "Si -1.337 -1.653 41.778", "Si -4.413 -0.907 41.242", "Si -0.242 -9.237 41.330", "Ti 1.177 -6.413 44.051", "Ti -2.887 -0.623 43.545", "Si -1.059 -8.055 44.084", "Si -3.351 -9.760 44.016", "Si 1.261 -8.972 43.519", "Si -4.130 -7.322 43.563", "Ti 0.394 -5.276 39.618", "Ti -1.820 -9.592 38.916", "Si -1.825 -6.876 39.443", "Si -4.240 -8.699 39.382", "Si 0.319 -7.876 39.229", "Si -4.889 -6.040 39.137", "Ti -3.552 -3.314 41.776", "Ti -5.687 -7.565 41.184", "Si -5.771 -4.994 41.880", "Si -0.380 -6.683 41.757", "Si -3.435 -5.882 41.266", "Si -1.164 -4.234 41.402", "Ti 0.210 -1.393 44.048", "Ti -1.908 -5.630 43.547", "Si -2.013 -3.048 44.103", "Si -4.306 -4.766 44.022", "Si 0.304 -3.971 43.539", "Si -5.095 -2.296 43.589", "Ti -2.748 -4.474 46.315", "Ti -4.877 -8.693 45.803", "Si -4.972 -6.127 46.364", "Si 0.432 -7.811 46.277", "Si -2.672 -7.041 45.761", "Si -0.356 -5.354 45.846", "Ti -6.676 -2.546 48.573", "Ti -1.099 -6.762 48.063", "Si -1.204 -4.192 48.612", "Si -3.485 -5.861 48.549", "Si -6.574 -5.117 48.040", "Si -4.282 -3.416 48.098", "Ti -2.901 -0.589 50.855", "Ti -5.019 -4.821 50.360", "Si -5.065 -2.253 50.894", "Si 0.281 -3.975 50.808", "Si -2.795 -3.170 50.312", "Si -0.486 -1.493 50.407", "Ti -4.902 -8.685 53.062", "Ti -1.255 -2.908 52.556", "Si -1.350 -0.335 53.104", "Si -3.643 -2.025 53.033", "Si -6.732 -1.256 52.513", "Si -2.514 -9.568 52.584", "Ti -1.790 -9.472 46.305", "Ti -5.832 -3.693 45.819", "Si -5.934 -1.121 46.361", "Si -0.519 -2.811 46.290", "Si -3.621 -2.044 45.771", "Si -1.324 -0.356 45.841", "Ti -5.715 -7.547 48.573", "Ti -2.061 -1.761 48.066", "Si -0.244 -9.191 48.609", "Si -4.450 -0.862 48.547", "Si -7.537 -0.114 48.037", "Si -3.324 -8.417 48.093", "Ti -1.938 -5.593 50.856", "Ti -4.056 -9.821 50.362", "Si -4.101 -7.254 50.893", "Si 1.240 -8.978 50.806", "Si -1.832 -8.170 50.309", "Si 0.478 -6.491 50.408", "Ti -5.864 -3.684 53.062", "Ti -0.293 -7.909 52.556", "Si -0.388 -5.336 53.104", "Si -2.681 -7.026 53.033", "Si -5.769 -6.257 52.513", "Si -3.476 -4.567 52.584", "O -2.220 -4.462 37.107"]}, "run_times": ["r²SCAN relaxation in our DFT code, 41 runs (210 to 211 atoms): 236 to 681 s each on 16 vCPUs (AMD EPYC).", "search of the dopant's sites with the learned potential PET-MAD (210 atoms): 979 s on 16 vCPUs (Intel Xeon).", "r²SCAN single point in our DFT code, 21 runs (2 to 211 atoms): 3 to 645 s each on 16 vCPUs (AMD EPYC, Intel Xeon).", "HSE06 single point in our DFT code, 5 runs (210 to 211 atoms): 322 to 676 s each on 60 vCPUs (AMD EPYC, Intel Xeon).", "HSE06 single point in our DFT code, 5 runs (210 to 211 atoms): 208 to 328 s each on 32 vCPUs (AMD EPYC).", "r²SCAN relaxation in our DFT code, 4 runs (630 to 631 atoms): 669 to 1,731 s each on 60 vCPUs (AMD EPYC, Intel Xeon).", "r²SCAN single point in our DFT code, 4 runs (630 to 631 atoms): 330 to 927 s each on 60 vCPUs (AMD EPYC, Intel Xeon).", "run in our DFT code that needed a larger machine (631 atoms): 851 s on 60 vCPUs (Intel Xeon).", "r²SCAN band edges of a bulk crystal in our DFT code, 2 runs (2 atoms): 5 s each on 16 vCPUs (AMD EPYC).", "HSE06 band edges of a bulk crystal in our DFT code (2 atoms): 7 s on 16 vCPUs (AMD EPYC)."]}